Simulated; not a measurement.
{"formula": "Au5ZnSb", "space_group": "P4/mmm", "property": "relaxed structure and formation energy", "method": {"name": "r²SCAN", "program": "dft", "known_error": "On alloys and other crystals with few anions or none in our tests, it missed measured formation enthalpies by 0.05 eV per atom and volumes by 1.5% on average. Its competing phases and elements may have used any of our builds. Put on one zero, their energies agreed within 0.13 meV per atom in nine of ten, but about one magnetic run in fifty ended in another state."}, "notes": ["A learned potential took the relaxation's first steps, and DFT finished it. No distortion of lower symmetry was looked for, except any that an order of spins or orbitals brings, so the crystal may be unstable against one.", "The values with spin–orbit coupling rest on a further run, with no atom moved. All the others leave it out.", "The hull is built from a list of measured and predicted phases of these elements, in the same method. Most of those were relaxed by a learned potential and then loosely by DFT, which in a few left the potential's cell as it was.", "In our tests the cohesive energies of 22 transition metals missed by 0.4 eV per atom on average, and a compound carries its elements' errors in proportion.", "The states at the Fermi level are averaged over about 0.1 eV.", "A label such as Au1 counts that element's sites, in the structure's order.", "The formation energy is relative to fcc Au, hcp Zn and rhombohedral Sb.", "Our list of phases has no other structure of this formula, so none was compared."], "values": {"formation_energy_eV_per_atom": -0.019, "energy_above_hull_meV_per_atom": 79, "cohesive_energy_eV_per_atom": 3.04, "band_gap_eV": 0.0, "states_at_fermi_level_per_eV_per_atom": 0.36, "unenhanced_sommerfeld_coefficient_mJ_per_K2_per_mol_of_atoms": 0.85, "density_g_per_cm3": 14.44, "volume_Å3_per_atom": 19.26, "magnetic_order": "none", "formation_energy_with_spin_orbit_eV_per_atom": -0.02, "band_gap_with_spin_orbit_eV": 0.0, "states_at_fermi_level_with_spin_orbit_per_eV_per_atom": 0.37, "dimensions_of_bonding": 3, "is_polar": false, "nearest_neighbours_Å": {"Au–Au": 2.85, "Au–Zn": 2.85, "Au–Sb": 2.91}, "neighbours": {"Au1": "4 Zn at 2.85 Å and 8 Au at 2.87 Å [cuboctahedron]", "Au2": "6 Au (4 at 2.85 and 2 at 2.87 Å), 2 Zn at 2.87 Å and 2 Sb at 2.91 Å", "Zn": "12 Au (4 at 2.85 and 8 at 2.87 Å) [cuboctahedron]", "Sb": "8 Au at 2.91 Å"}, "lowest_mixture_of_other_formulas": [{"formula": "Au3Zn", "space_group": "Cmce", "share_of_atoms": 0.571, "formation_energy_eV_per_atom": -0.149, "structure_is_from": "the Materials Project"}, {"formula": "AuSb2", "space_group": "Pa-3", "share_of_atoms": 0.214, "formation_energy_eV_per_atom": -0.059, "structure_is_from": "the Materials Project"}, {"formula": "Au", "share_of_atoms": 0.214}], "energy_above_that_mixture_meV_per_atom": 79}, "structure": {"cell": {"a": 4.035, "c": 8.278}, "sites": [["Au", "1a", 0, 0, 0], ["Au", "4i", 0, 0.5, 0.2472], ["Zn", "1c", 0.5, 0.5, 0], ["Sb", "1b", 0, 0, 0.5]], "relaxed_in": "r²SCAN", "before_relaxation": {"source": "a calculated one from the Alexandria database", "space_group": "P4/mmm", "cell": {"a": 4.166, "c": 8.05}, "sites": [["Au", "1a", 0, 0, 0], ["Au", "4i", 0, 0.5, 0.2476], ["Zn", "1c", 0.5, 0.5, 0], ["Sb", "1b", 0, 0, 0.5]]}}, "notes_on_the_results": {"notes": ["No lower state came from starting with parallel or opposed spins."]}, "run_times": {"relaxation_and_ground_state": ["The learned potential PET-MAD, first guess at the structure, which DFT may not use (7 atoms): 15 s on 4 vCPUs (AMD EPYC).", "r²SCAN single point, 11 runs: from 6 s (7 atoms, 216 k-points, light settings) to 26 s (14 atoms, 144 k-points, spin-polarised, light settings) on 4 vCPUs, summing to 2.4 min.", "r²SCAN single point (14 atoms, 144 k-points, spin-polarised, light settings): 11 s on 16 vCPUs (AMD EPYC).", "r²SCAN relaxation (7 atoms, 294 k-points, 6 steps): 12 s on 4 vCPUs (AMD EPYC).", "r²SCAN relaxation (7 atoms, 648 k-points, 4 steps): 9 s on 16 vCPUs (AMD EPYC).", "r²SCAN single point with band energies (7 atoms, 384 k-points, bands at 160 k-points): 14 s on 4 vCPUs (AMD EPYC).", "r²SCAN single point with density of states (7 atoms, 128 k-points, 1,024-point k-mesh for the density of states): 14 s on 4 vCPUs (AMD EPYC).", "r²SCAN+SOC single point with density of states (7 atoms, 128 k-points, 1,024-point k-mesh for the density of states): 19 s on 16 vCPUs (AMD EPYC).", "Together these used 23 vCPU-minutes."]}}